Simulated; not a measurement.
{"formula": "NiGe4", "space_group": "I4/mmm", "property": "optical response and colour of a metal", "method": {"name": "r²SCAN", "program": "dft", "known_error": "In our tests on 21 metals, its reflectance near 633 nm missed the measured one by 4 percentage points in the median, but by 19 to 28 in copper, TiN and AuAl₂, and in an earlier test by 38 in VN."}, "notes": ["The spectrum is that of independent particles, without local fields or spin–orbit coupling. The free electrons' damping isn't calculated, but taken as 0.1 eV. The transitions between bands are smeared by 0.1 eV, and their lifetimes, which would smooth peaks and dips, are left out.", "A reflectance is a flat surface's at normal incidence, and the colour is that of its mirror reflection in daylight. They and ε are means over polarisations. The film is free-standing and has that mean ε, and the sunlight is AM1.5G. The sphere is far smaller than the wavelength, and a value for a range is a mean over photon energy. The dip is the lowest clear local minimum from 390 to 750 nm, and its place is only rough.", "The lowest plasmon is taken as the first energy at which ε₁ rises through zero with an ε₂ under 2, or under 5 if that zero is sharp. The strongest peak of energy loss can lie far higher. Over 8 eV ε₁ often grazes zero, so the plasmon can be many eV wide, and another zero could have counted. Its energy hasn't been tested against measurement."], "caution": "The crystal's structure or ground state is in some doubt; see the notes after the results.", "values": {"unscreened_plasma_energy_of_free_electrons_eV": 7.35, "least_unscreened_plasma_energy_over_polarisations_eV": 6.76, "polarisation_of_plasmon_and_onset": "across c", "lowest_plasmon_eV": 17.34, "interband_onset_eV": null, "reflectance_percent": {"450 nm": 62, "550 nm": 69, "633 nm": 66, "650 nm": 66}, "permittivity_at_633_nm": {"ε1": -9.4, "ε2": 29}, "dip_in_reflectance": {"wavelength_nm": 420, "reflectance_percent": 62}, "interband_ε2": {"0.5 eV": 52, "0.75 eV": 56, "1 eV": 60, "1.25 eV": 42, "1.5 eV": 35, "2 eV": 29, "3 eV": 19, "5 eV": 7.5}, "plasmonic_quality_−ε1/ε2_at_633_nm": 0.33, "colour_CIELAB": {"L*": 86, "a*": -2, "b*": 5, "C*": 5}, "sunlight_absorbed_by_an_opaque_piece_percent": 27, "daylight_through_a_10_nm_film_percent": 15, "width_of_hyperbolic_range_eV": 0.0, "absorption_of_a_small_sphere_in_water_um2_per_um3": {"400 to 700 nm": 11, "700 to 1350 nm": 2.7}, "mean_interband_ε2_from_800_to_2500_nm": 50}, "structure": {"cell": {"a": 3.954, "c": 10.934}, "sites": [["Ni", "2a", 0, 0, 0], ["Ge", "8g", 0, 0.5, 0.1331]], "relaxed_in": "r²SCAN", "starting_structure": "a guess, made by putting other elements into a known structure and scaling its cell"}, "ground_state": {"method": "r²SCAN", "program": "dft", "energy_above_hull_meV_per_atom": 194, "magnetic_order": "none"}, "notes_on_the_results": {"notes": ["The free electrons' plasma energy is 7.35 eV (7.6 across c and 6.8 along c). The plasmon is given for light polarised across c, where the crystal conducts best. With the transitions between bands, the lowest plasmon lies at 17.34 eV, where that polarisation's ε₁ rises through zero and ε₂, with the free electrons' part, is 0.32.", "Up to 8 eV, the mean ε₂ of the transitions between bands has a local peak of 67 at 0.9 eV. For light polarised across c, the ε₂ of the transitions between bands is already over 1 at 0.3 eV, the lowest energy that is looked at, so no onset is given. A clear window, in which it stays under 1 just above the plasmon, is looked for only where the plasmon lies under 5 eV.", "At 633 nm, depending on the polarisation, it reflects 65% across c and 68% along c, a contrast of 3 points.", "The absorption of a small sphere of it in water has no strong, clear peak between 0.5 and 5 eV, but rises to 56 μm² per μm³ by 5 eV. The sphere's plasmon needs ε₁ near −3.5 and a small ε₂.", "The remaining notes are on the crystal's structure and ground state.", "The crystal's relaxation moved far from the starting structure.", "The crystal's relaxation began in space group Ccce with 10 atoms in the primitive cell, and ended within 0.03 Å of the higher symmetry of space group I4/mmm."]}, "run_times": {"this_property": ["r²SCAN single point with independent-particle optics (5 atoms, 800 k-points, 31 empty bands): 4.8 min on 4 vCPUs (AMD EPYC)."]}}